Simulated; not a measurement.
{"formula": "Y11Ir4Zn9", "space_group": "Cmmm", "property": "Mössbauer parameters", "of": {"nucleus": "193Ir"}, "method": {"name": "r²SCAN", "program": "dft", "known_error": "These runs use's own PAW data, which differ from the ground state's."}, "notes": ["Spin–orbit coupling is left out, which can move the gradients at and beside Ir. In our tests it moved some heavy elements' by next to nothing, and Bi's in Bi₂Se₃ by over half."], "structure": {"cell": {"a": 13.72, "b": 20.371, "c": 3.714}, "sites": [["Y", "2a", 0, 0, 0], ["Y", "4g", 0.2809, 0, 0], ["Y", "4i", 0, 0.1722, 0], ["Y", "4i", 0, 0.3656, 0], ["Y", "8p", 0.248, 0.1679, 0], ["Ir", "8q", 0.1439, 0.4077, 0.5], ["Zn", "2c", 0.5, 0, 0.5], ["Zn", "8q", 0.1056, 0.265, 0.5], ["Zn", "8q", 0.1335, 0.0761, 0.5]], "relaxed_in": "r²SCAN", "starting_structure": "a guess, made by putting other elements into a known structure and scaling its cell"}, "values": {"sites": {"Ir": {"isomer_shift_mm_per_s": 2.15, "quadrupole_splitting_mm_per_s": 3.16, "Vzz_1e21_V_per_m2": 19.3, "asymmetry": 0.62, "Vzz_axis": "along c"}}}, "ground_state": {"method": "r²SCAN", "program": "dft", "energy_above_hull_meV_per_atom": 64, "magnetic_order": "none"}, "notes_on_the_results": {"notes": ["The parameters are for atoms at rest. Velocities are for the γ ray of 73 keV. The splitting has the sign of eQVzz, for the ground level's tabulated quadrupole moment Q of +751 mb (Stone, IAEA, INDC(NDS)-0833, 2021).", "By Löwdin's projections in the DFT code, Ir's d orbitals hold 8.27 electrons, and dxy + dx²−y² − (dxz + dyz)/2 − dz² is −0.02, with z along the axis of Vzz. These counts move charge from anions to cations, so they compare only between sites with like neighbours, and to about 0.03 electron. A positive imbalance makes Vzz more positive, but uneven p orbitals, which aren't counted, often outweigh it.", "The isomer shift is against Ir metal, from the density at the nucleus by a straight line that is fitted to the measured shifts of 7 sites. So few sites make the known error itself unsure, and five of them are complex ions, which we calculated in salts of our own choice."]}, "run_times": {"this_property": ["r²SCAN single point with electric field gradients (24 atoms, 432 k-points): 34 s on 16 vCPUs (Intel Xeon).", "r²SCAN single point with electric field gradients on a coarser k-mesh as a check (24 atoms, 168 k-points): 1.8 min on 4 vCPUs (Intel Xeon).", "r²SCAN single point (24 atoms, 168 k-points): 77 s on 16 vCPUs (Intel Xeon).", "Together these used 37 vCPU-minutes."]}}